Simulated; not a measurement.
{"formula": "WMnPt2", "space_group": "P4/mmm", "property": "magnetic ground state among collinear orders", "method": {"name": "r²SCAN", "program": "dft", "known_error": "On metals of V to Ni other than oxides and halides in our tests, it told rightly whether a magnet has a net moment or is an antiferromagnet in 82 of 96, made strong magnets' net moments 14% too large on average, and gave moments to 13 of 22 that have no magnetic order. Its competing phases and elements may have used any of our builds. Put on one zero, their energies agreed within 0.13 meV per atom in nine of ten, but about one magnetic run in fifty ended in another state."}, "notes": ["The moments are spins alone, and a site's is that within a sphere whose radius is about 0.4 of its atom's shortest bond.", "The values with spin–orbit coupling rest on a further run, with no atom moved and the spins started along c. All the others leave it out.", "Plain r²SCAN's moments in the antiferromagnetic metals that we tested were about right where the measured ones are large, but 1 to 2 μB too high where those are about 2 μB or less. Plain r²SCAN also gives moments, small or large, to many metals that have no magnetic order."], "caution": "Some of these results are doubtful; see the notes after them.", "values": {"magnetic_order": "antiferromagnetic", "kind_of_order_is_decided_in_this_method": true, "net_moment_μB_per_formula_unit": 0.0, "site_moments_μB": {"Mn": [4.02, -4.02]}, "with_spin_orbit": {"sizes_of_spin_moments_μB": {"Mn": 4.01}}, "without_it_on_the_same_k_points": {"sizes_of_spin_moments_μB": {"Mn": 4.02}}, "list_of_orders": [{"order": "the ground state's order (spins opposed in all of the Mn–Mn pairs at 2.78 Å and all at 7.83 Å)", "energy_meV_per_magnetic_atom": -98}, {"order": "spins opposed in all of the Mn–Mn pairs at 2.78 Å and none at 7.83 Å", "energy_meV_per_magnetic_atom": -68}, {"order": "spins opposed in none of the Mn–Mn pairs at 2.78 Å and all at 7.83 Å", "energy_meV_per_magnetic_atom": -23}, {"order": "spins opposed in 3/4 of the Mn–Mn pairs at 2.78 Å and all at 7.83 Å", "energy_meV_per_magnetic_atom": -22}, {"order": "parallel spins", "energy_meV_per_magnetic_atom": 0}]}, "structure": {"cell": {"a": 2.759, "c": 7.872}, "sites": [["W", "1a", 0, 0, 0], ["Mn", "1b", 0, 0, 0.5], ["Pt", "2h", 0.5, 0.5, 0.2511]], "relaxed_in": "r²SCAN", "starting_structure": "a calculated one from the Alexandria database"}, "ground_state": {"method": "r²SCAN", "program": "dft", "energy_above_hull_meV_per_atom": 56}, "notes_on_the_results": {"notes": ["By their coarse meshes of k-points, the list's energies can be several meV off.", "Spins are opposed in all of the Mn–Mn pairs at 2.76 Å and in none at 3.90 Å. The spins form alternating (111) layers, 1.9 Å apart.", "This is the lowest state found from nine collinear starts. The list's distances and energies, per Mn, are from rougher runs with fewer k-points, on the structure relaxed from parallel spins. With the two compared states relaxed and with the full k-points, this state lies 90 meV per Mn below parallel spins. The list leaves out further states, from +17.7 up."]}}